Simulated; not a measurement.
{"formula": "Sr3Rh4Si4", "space_group": "I-43m", "property": "relaxed structure and formation energy", "method": {"name": "r²SCAN", "program": "dft", "known_error": "On alloys and other crystals with few anions or none in our tests, it missed measured formation enthalpies by 0.05 eV per atom and volumes by 1.5% on average. Its competing phases and elements may have used any of our builds. Put on one zero, their energies agreed within 0.13 meV per atom in nine of ten, but about one magnetic run in fifty ended in another state."}, "notes": ["A learned potential took the relaxation's first steps, and DFT finished it. No distortion of lower symmetry was looked for, except any that an order of spins or orbitals brings, so the crystal may be unstable against one.", "The hull is built from a list of measured and predicted phases of these elements, in the same method. Most of those were relaxed by a learned potential and then loosely by DFT, which in a few left the potential's cell as it was.", "In our tests the cohesive energies of 22 transition metals missed by 0.4 eV per atom on average, and a compound carries its elements' errors in proportion.", "The states at the Fermi level are averaged over about 0.1 eV.", "The formation energy is relative to fcc Sr (ferromagnetic in r²SCAN, unlike the real metal; the moments lower that metal by about 8 meV per Sr atom), fcc Rh and diamond Si.", "Our list of phases has no other structure of this formula, so none was compared."], "values": {"formation_energy_eV_per_atom": -0.865, "energy_above_hull_meV_per_atom": 43, "cohesive_energy_eV_per_atom": 5.03, "band_gap_eV": 0.0, "states_at_fermi_level_per_eV_per_atom": 0.39, "unenhanced_sommerfeld_coefficient_mJ_per_K2_per_mol_of_atoms": 0.91, "density_g_per_cm3": 6.04, "volume_Å3_per_atom": 19.66, "magnetic_order": "none", "dimensions_of_bonding": 3, "is_polar": false, "nearest_neighbours_Å": {"Rh–Si": 2.36, "Sr–Si": 3.09}, "neighbours": {"Sr": "8 Si (4 at 3.09 and 4 at 3.67 Å), 4 Rh at 3.11 Å and 4 Sr at 3.78 Å", "Rh": "4 Si (1 at 2.36 and 3 at 2.47 Å), 3 Rh at 2.94 Å and 3 Sr at 3.11 Å", "Si": "4 Rh (1 at 2.36 and 3 at 2.47 Å) and 6 Sr (3 at 3.09 and 3 at 3.67 Å)"}, "shortest_distances_of_other_pairs_Å": {"Si–Si": 3.9}, "lowest_mixture_of_other_formulas": [{"formula": "SrRhSi", "space_group": "P4/nmm", "share_of_atoms": 0.545, "formation_energy_eV_per_atom": -0.847, "structure_is_from": "OQMD"}, {"formula": "SrRh2Si2", "space_group": "I4/mmm", "share_of_atoms": 0.455, "formation_energy_eV_per_atom": -0.983, "structure_is_by_analogy": true}], "energy_above_that_mixture_meV_per_atom": 43}, "structure": {"cell": {"a": 7.562}, "sites": [["Sr", "6b", 0, 0.5, 0.5], ["Rh", "8c", 0.1374, 0.1374, 0.1374], ["Si", "8c", 0.3177, 0.3177, 0.3177]], "relaxed_in": "r²SCAN", "before_relaxation": {"source": "a calculated one from the Alexandria database", "space_group": "I-43m", "cell": {"a": 7.612}, "sites": [["Sr", "6b", 0, 0.5, 0.5], ["Rh", "8c", 0.1384, 0.1384, 0.1384], ["Si", "8c", 0.3182, 0.3182, 0.3182]]}}, "notes_on_the_results": {"notes": ["The relaxed crystal is itself among the listed phases, one from Alexandria.", "No lower state came from starting with parallel spins."]}, "run_times": {"relaxation_and_ground_state": ["The learned potential PET-MAD, first guess at the structure, which DFT may not use (11 atoms): 13 s on 4 vCPUs (AMD EPYC).", "r²SCAN single point, 5 runs (11 atoms): from 9 s (6×6×6 k-mesh, light settings) to 19 s (6×6×6 k-mesh, spin-polarised, light settings) on 4 vCPUs (AMD EPYC), summing to 74 s.", "r²SCAN relaxation (11 atoms, 6×6×6 k-mesh, 4 steps): 17 s on 4 vCPUs (AMD EPYC).", "r²SCAN single point with band energies (11 atoms, 6×6×6 k-mesh, bands at 50 k-points): 22 s on 4 vCPUs (AMD EPYC).", "Together these used 8.4 vCPU-minutes."]}}